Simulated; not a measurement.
{"formula": "SrSnS3", "space_group": "R-3", "property": "electric field gradients and quadrupole couplings", "method": {"name": "r²SCAN+rVV10", "program": "dft", "known_error": "In our tests on 74 crystals, 83 quadrupole couplings of various elements lay typically 10% from the measured ones, and within 25% four times in five, though small ones can be far off."}, "notes": ["The gradients are for atoms at rest. Vzz is the tensor's principal value of largest size. A coupling is the size of eQVzz/h, for the isotope's tabulated quadrupole moment Q (Stone, IAEA, INDC(NDS)-0833, 2021).", "Spin–orbit coupling is left out, which can move the gradients at and beside Sn. In our tests it moved some heavy elements' by next to nothing, and Bi's in Bi₂Se₃ by over half.", "The remaining notes are on the crystal's structure and ground state.", "The gap in r²SCAN+rVV10 is typically 20 to 30% too narrow, by our tests."], "caution": "Some of these results are doubtful; see the notes after them.", "values": {"sites": {"Sr": {"Vzz_1e21_V_per_m2": 0.86, "asymmetry": 0.0, "isotope": "87Sr", "quadrupole_coupling_size_MHz": 6.35, "highest_NQR_line_MHz": 1.06}, "Sn": {"Vzz_1e21_V_per_m2": -0.55, "asymmetry": 0.0}, "S": {"Vzz_1e21_V_per_m2": -9.96, "asymmetry": 0.84, "Vzz_axis": "at 89° to its shortest bond (to Sn)", "isotope": "33S", "quadrupole_coupling_size_MHz": 16.7, "highest_NQR_line_MHz": 9.29}}}, "structure": {"cell": {"a": 6.787, "c": 19.294}, "sites": [["Sr", "6c", 0, 0, 0.1381], ["Sn", "6c", 0, 0, 0.3393], ["S", "18f", 0.0118, 0.3946, 0.9233]], "relaxed_in": "r²SCAN+rVV10", "starting_structure": "a calculated one from the Alexandria database"}, "ground_state": {"method": "r²SCAN+rVV10", "program": "dft", "energy_above_hull_meV_per_atom": 99, "magnetic_order": "none"}, "notes_on_the_results": {"notes": ["By Löwdin's projections, S's p orbital along the axis of Vzz holds 1.76 electrons, and the two across it 1.48 each on average. These counts move charge from anions to cations, so they compare only between sites with like neighbours, and to about 0.03 electron. In our tests such counts followed large changes of a gradient, but not always those of about 10%.", "Where the asymmetry is near 1, Vzz's sign and axis say little.", "The remaining notes are on the crystal's structure and ground state.", "The crystal lies 99 meV per atom above another structure of this formula, one from the Materials Project in space group Pnma."]}, "run_times": {"this_property": ["r²SCAN+rVV10 single point with electric field gradients (10 atoms, 196 k-points): 29 s on 4 vCPUs (Intel Xeon).", "r²SCAN+rVV10 single point (10 atoms, 196 k-points): 27 s on 4 vCPUs (Intel Xeon).", "Together these used 3.7 vCPU-minutes."]}}